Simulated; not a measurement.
{"formula": "SrAgSbS3", "space_group": "P2_1/m", "property": "phonon spectrum", "method": {"name": "harmonic phonons by finite displacements in r²SCAN", "program": "Our DFT code for the forces and phonopy 4.13 for the interpolation, with our own scripts for the force constants and sums", "known_error": "In our tests of r²SCAN, 11 of 136 crystals with a measured structure had an imaginary mode, and in 7 crystals whose lowest mode was at 20i to 73i cm⁻¹, VASP's lay within 9 cm⁻¹ of it."}, "notes": ["The force constants are from frozen waves at 8 distinct wavevectors, on a superlattice that is at least 8 Å across.", "The LO–TO splitting is from Born charges and ε∞ found by perturbation theory in our DFT code with r²SCAN.", "The optical frequencies at Γ are without the shift of the longitudinal modes.", "The zone's boundary is listed only where a wave doubles the cell.", "The dispersion's lines are in the reciprocal axes of the conventional cell, and run from Γ up to the wave that doubles the primitive cell. A point with * is interpolated, which is least sure for the lowest branches, and can make a real mode imaginary. At ζ = 0 the longitudinal modes have their shift for that direction. On a superlattice under 10 Å across, a low mode with * can be off by half or more, as one was in our test of HfVGe.", "A negative frequency is an imaginary one.", "Wavevectors q are in the reciprocal axes of the conventional cell.", "The values leave out spin–orbit coupling.", "The remaining notes are on the crystal's structure and ground state.", "r²SCAN puts Cu's and Ag's filled d levels too high, so such a compound's gap is typically 0.6 to 1.1 eV too narrow, and can close."], "caution": "Some of these results are doubtful; see the notes after them.", "values": {"has_imaginary_modes": true, "most_imaginary_frequency_cm-1": -63, "most_imaginary_at": "q = (0, 1/2, 0)", "highest_frequency_cm-1": 298, "optical_frequencies_at_gamma_cm-1": [-56, -35, 36, 44, 49, 66, 72, 75, 80, 83, 96, 102, 103, 109, 112, 134, 136, 143, 159, 179, 181, 198, 199, 202, 206, 208, 210, 214, 223, 242, 249, 271, 277], "highest_longitudinal_frequency_at_gamma_cm-1": 298, "frequencies_at_zone_boundary_cm-1": {"q = (0, 1/2, 0)": [-63, -63, 36, 36, 66, 66, 70, 70, 81, 81, 90, 90, 97, 97, 107, 107, 113, 113, 140, 140, 159, 159, 180, 180, 198, 198, 205, 205, 206, 206, 233, 233, 263, 263, 266, 266], "q = (1/2, 1/2, 1/2)": [-57, -57, 37, 37, 62, 62, 73, 73, 76, 76, 89, 89, 100, 100, 112, 112, 134, 134, 138, 138, 152, 152, 168, 168, 202, 202, 205, 205, 218, 218, 226, 226, 263, 263, 265, 265], "q = (0, 0, 1/2)": [-57, -35, 26, 32, 35, 37, 47, 61, 64, 72, 79, 86, 86, 87, 95, 104, 104, 115, 132, 137, 168, 170, 181, 189, 192, 198, 208, 209, 209, 214, 229, 244, 249, 249, 267, 297], "q = (0, 1/2, 1/2)": [-57, -57, 39, 39, 61, 61, 69, 69, 76, 76, 91, 91, 97, 97, 107, 107, 109, 109, 144, 144, 153, 153, 186, 186, 198, 198, 203, 203, 213, 213, 234, 234, 259, 259, 268, 268], "q = (1/2, 1/2, 0)": [-48, -48, 41, 41, 65, 65, 67, 67, 76, 76, 90, 90, 102, 102, 108, 108, 118, 118, 137, 137, 152, 152, 177, 177, 200, 200, 202, 202, 217, 217, 225, 225, 260, 260, 268, 268], "q = (1/2, 0, 0)": [-46, -20, 32, 38, 41, 43, 54, 60, 61, 70, 80, 82, 87, 88, 102, 108, 111, 115, 128, 134, 153, 157, 183, 192, 199, 200, 202, 206, 214, 217, 223, 228, 249, 265, 270, 285], "q = (1/2, 0, 1/2)": [-42, -30, 16, 40, 51, 61, 62, 69, 70, 72, 73, 73, 89, 94, 101, 102, 108, 115, 116, 125, 132, 155, 183, 188, 190, 201, 203, 216, 218, 224, 228, 230, 255, 262, 274, 285]}, "dispersion_cm-1": {"(ζ, 0, 0)": {"ζ = 0": [-56, -35, 0, 0, 0, 37, 44, 49, 66, 72, 80, 81, 83, 96, 102, 103, 109, 134, 136, 137, 159, 163, 181, 188, 198, 199, 206, 207, 208, 214, 223, 237, 249, 256, 271, 283], "ζ = 1/4*": [-48, -30, 20, 27, 29, 39, 48, 51, 67, 72, 75, 77, 89, 93, 102, 105, 109, 128, 131, 136, 155, 162, 182, 190, 199, 199, 204, 207, 212, 214, 223, 233, 249, 261, 271, 284], "ζ = 1/2": [-46, -20, 32, 38, 41, 43, 54, 60, 61, 70, 80, 82, 87, 88, 102, 108, 111, 115, 128, 134, 153, 157, 183, 192, 199, 200, 202, 206, 214, 217, 223, 228, 249, 265, 270, 285]}, "(0, ζ, 0)": {"ζ = 0": [-35, 0, 0, 0, 37, 44, 49, 66, 72, 75, 81, 82, 83, 102, 103, 109, 112, 134, 136, 143, 156, 159, 179, 196, 198, 202, 206, 208, 210, 214, 223, 242, 249, 265, 271, 277], "ζ = 1/4*": [14, 32, 33, 40, 40, 60, 65, 74, 79, 89, 90, 93, 96, 99, 104, 104, 119, 128, 139, 149, 158, 159, 182, 190, 195, 197, 199, 205, 209, 221, 223, 229, 242, 260, 269, 270], "ζ = 1/2": [-63, -63, 36, 36, 66, 66, 70, 70, 81, 81, 90, 90, 97, 97, 107, 107, 113, 113, 140, 140, 159, 159, 180, 180, 198, 198, 205, 205, 206, 206, 233, 233, 263, 263, 266, 266]}, "(0, 0, ζ)": {"ζ = 0": [-56, -35, 0, 0, 0, 39, 44, 49, 66, 72, 81, 81, 85, 96, 102, 103, 109, 115, 134, 136, 159, 173, 181, 190, 198, 199, 206, 208, 210, 214, 223, 242, 245, 249, 271, 298], "ζ = 1/4*": [-56, -35, 17, 21, 35, 39, 46, 46, 67, 75, 78, 82, 88, 92, 101, 103, 105, 115, 133, 137, 161, 171, 181, 188, 197, 198, 207, 208, 211, 214, 225, 243, 246, 249, 270, 298], "ζ = 1/2": [-57, -35, 26, 32, 35, 37, 47, 61, 64, 72, 79, 86, 86, 87, 95, 104, 104, 115, 132, 137, 168, 170, 181, 189, 192, 198, 208, 209, 209, 214, 229, 244, 249, 249, 267, 297]}}, "density_of_states": {"bin_width_cm-1": 20, "percent_of_modes": [1, 5, 7, 12, 10, 10, 6, 6, 3, 10, 10, 6, 4, 6, 1], "percent_imaginary": 3.7}, "mean_frequency_cm-1": null, "zero_point_energy_meV_per_atom": null, "vibrational_entropy_J_per_K_mol_atoms": null, "isochoric_heat_capacity_J_per_K_mol_atoms": null}, "structure": {"cell": {"a": 8.255, "b": 4.039, "c": 8.995, "beta": 104.04}, "sites": [["Ag", "2e", 0.0967, 0.25, 0.0898], ["Sr", "2e", 0.2009, 0.25, 0.7484], ["Sb", "2e", 0.6777, 0.25, 0.6469], ["S", "2e", 0.1076, 0.25, 0.384], ["S", "2e", 0.5664, 0.25, 0.3549], ["S", "2e", 0.7541, 0.25, 1.0007]], "relaxed_in": "r²SCAN", "starting_structure": "a calculated one from the Alexandria database"}, "ground_state": {"method": "r²SCAN", "program": "our DFT code", "energy_above_hull_meV_per_atom": 99, "magnetic_order": "none"}, "notes_on_the_results": {"notes": ["There are imaginary modes at 8 of the 8 wavevectors that were calculated. The lowest calculated mode is 63i cm⁻¹ at q = (0, 1/2, 0). It has 60% of its kinetic energy on Sb and 35% on S. So the crystal would distort at 0 K, unless zero-point motion prevents it. Heat can make such a structure stable, which harmonic phonons can't show.", "The sums over the modes don't count as values, since they need every mode to be real. With every imaginary mode, which is 3.7% of all, taken as a real one of the same size, the sums over the zone give a mean frequency of 140 cm⁻¹, a zero-point energy of 26.1 meV per atom, and at 298 K an entropy of 39.9 and a heat capacity of 23.8 J/(K·mol of atoms)."]}, "run_times": {"this_property": ["Our DFT code, r²SCAN single point (12 atoms, 96 k-points): 18 s on 4 vCPUs (AMD EPYC).", "Our DFT code, r²SCAN single point, 96 runs: from 11 s (12 atoms, 96 k-points) to 51 s (24 atoms, 48 k-points) on 16 vCPUs, summing to 38 min.", "Our DFT code, r²SCAN DFPT permittivity and Born charges with their ground state (12 atoms, 80 k-points, further k-points of its own for the field's response): 51 s on 16 vCPUs (AMD EPYC).", "phonopy, phonon spectrum and thermal properties from given force constants (12 atoms): 3 s on 4 vCPUs (AMD EPYC).", "phonopy, phonon density of states from given force constants (12 atoms): 2 s on 4 vCPUs (AMD EPYC).", "phonopy, phonon dispersion from given force constants (12 atoms): 1 s on 4 vCPUs (Intel Xeon).", "Together these used 10 vCPU-hours."]}}